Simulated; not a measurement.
{"material": "NiGe on In₂AsP(001)", "family": "semiconductors under one contact", "design": {"semiconductor": "In2AsP", "face": "(001)", "contact": "NiGe"}, "name": "NiGe on In₂AsP(001)", "semiconductor": "In2AsP", "semiconductor_face": "(001)", "contact": "NiGe", "contact_structure": "MnP type", "contact_space_group": "Pnma", "spin": "none, so any magnetic order is left out", "terminating_element": null, "segregated_element": null, "method": "Periodic cells of alternating semiconductor and contact, each with two interfaces and its own orientation of the contact, which takes the strain. The learned potential PET-MAD chose each cell's endings and arrangement. Our DFT code then relaxed all but the semiconductor's middle in r²SCAN (PAW, 480 eV). A barrier joins r²SCAN's Fermi level to the bulk's HSE06 band edges through the electrostatic potential in that middle, with spin–orbit coupling in the valence edge. It and the interface energy are means of the cell's two interfaces. The interface energy is against the bulk semiconductor and the strained contact, whose strain energy is the learned potential's, at the chemical potentials given, which are in the middle of any range that is left free, and against the pure element for any added atoms. That with no reservoir has each cell at the potentials that favour it least, of those that the two crystals allow with the difference between the two mixed elements held as given. A relaxation has settled once its forces are under 0.12 eV/Å and the next step promises under 0.03 eV, or once they are under 0.35 eV/Å and two steps have gained under 0.03 eV.", "check_against_measurements": {"summary": "The calculated electron barriers were compared with 84 published values, for cleanly laid metals and a few silicides on 16 semiconductors, and their difference between two semiconductors under one contact was 0.42 eV off (root mean square), or 0.38 eV without two partly finished cases. Diamond, SiC, GaN and ZnO were then set aside, as their barriers had been 0.6 to 1.2 eV off in separate checks of changing the contact, and on the other eleven it was 0.30 eV off, against 0.58 eV for predicting none, with barriers that were 0.16 eV too low on average, and nearly 0.4 eV on ZnS, ZnTe and CdTe. The difference between two contacts on one III–V crystal was worse than predicting none, and so was that between two nitrides or other such compounds on Si or Ge. On Ge, counting a later comparison, six of the seven contacts that were calculated under 0.35 eV measure 0.49 to 0.60. The ordered alloys, InAs, GaSb, AlSb, AlP, BP, BAs, BeTe, CdSe, the polar faces of CdS, compound contacts on any of these but Si and Ge, hole barriers, interface energies and the effect of changing the face are unchecked.", "properties": {"electron barrier": {"bar": "missed, with an error in a change of 0.42 eV, against a bar of 0.40 and 1.50 for predicting no change, once two partly finished cases are counted", "least_change_taken_as_resolved": "0.45 eV"}}, "failed": {"a barrier's change between two contacts on one III–V crystal": "an error in a change of 0.22 eV, against a bar of 0.40 and 0.17 for predicting no change", "a barrier's change between two nitrides or other such compounds on Si or Ge": "an error in a change of 0.36 eV, against a bar of 0.40 and 0.26 for predicting no change"}}, "notes": ["arsenic's chemical potential is against its layers as r²SCAN relaxed them, which lie much further apart than in grey arsenic", "every interface is clean and at 0 K; the search lets the outer 3 to 4 Å of each crystal mix, which for a reactive metal can take up most or all of the contact, as that may be only 11 Å thick", "the search is short and can miss the lowest arrangement, and the barriers have no image lowering or band bending", "the k-mesh is shifted to leave out the zone's centre, so states at a band's very edge aren't sampled; a negative barrier means that the Fermi level lies in the band, and its size is rough", "VASP supplied the band edges' small steps from the k-mesh to the true extrema, and the spin–orbit shift", "the two mixed elements' chemical potentials differ as the energies of formation of InAs and InP do, or as nearly as the contact allows", "In₂AsP is an ordered crystal, which stands for the alloy with equal parts"], "caution": "Some of these results are doubtful; see the notes after them.", "electron_barrier_eV": -0.02, "hole_barrier_eV": 0.77, "hse06_band_gap_eV": 0.75, "interface_energy_J_per_m2": 1.0, "interface_energy_with_no_reservoir_J_per_m2": 1.37, "values_are": "means over the cells", "cells_without_a_result": 0, "barrier_standard_error_eV": 0.07, "barrier_standard_error_is": "from the 0.14 eV by which such a contact's cells usually scatter", "chemical_potentials_against_the_elements_eV": {"In": -0.37, "As": -0.39, "P": -0.37, "Ni": -0.26, "Ge": -0.26}, "cells": [{"contact_face": "(110)", "contact_strains_percent": [3.5, -5.1], "area_angstrom2": 36.1, "formula": "As8Ge18In17Ni23P10", "electron_barrier_eV": 0.0, "hole_barrier_eV": 0.75, "interface_energy_J_per_m2": 0.84, "k_mesh": [4, 4, 1], "largest_force_eV_per_angstrom": 0.059, "relaxation_settled": true, "thickest_mixed_layer_angstrom": 1.0, "contact_atoms": 41, "contact_atoms_over_3.6_angstrom_from_the_semiconductors": 24, "structure_from_the_learned_potential": {"lattice_angstrom": [[4.247, 4.248, 0.0], [-4.247, 4.248, 0.0], [0.042, -0.852, 40.222]], "species": ["Ni", "Ni", "Ge", "Ge", "Ni", "Ni", "Ge", "Ge", "Ni", "Ni", "P", "P", "Ni", "Ni", "In", "In", "As", "As", "In", "In", "P", "P", "In", "In", "As", "As", "In", "In", "P", "P", "In", "In", "As", "As", "In", "In", "P", "P", "In", "In", "As", "As", "In", "In", "P", "P", "Ni", "In", "Ni", "Ni", "Ge", "Ge", "Ni", "Ni", "Ge", "Ge", "Ni", "Ni", "Ge", "Ge", "Ni", "Ni", "Ge", "Ge", "Ni", "Ni", "Ge", "Ge", "Ni", "Ni", "Ge", "Ge", "Ni", "Ni", "Ge", "Ge"], "cartesian_positions_angstrom": [[3.179, 4.919, -17.34], [-1.079, 4.996, -17.295], [-3.221, 3.972, -16.785], [-0.646, 2.805, -16.488], [1.463, 6.086, -15.88], [1.382, 1.78, -15.759], [2.402, 4.038, -15.233], [-0.625, 5.642, -15.005], [0.426, 7.93, -14.48], [0.203, 3.526, -14.386], [-1.858, 2.734, -13.987], [0.636, 1.439, -13.612], [2.478, 2.548, -13.353], [2.786, 5.053, -13.09], [-0.209, 4.782, -12.168], [0.18, 7.715, -11.792], [2.051, 4.335, -10.702], [-2.043, 4.18, -10.376], [2.086, 2.189, -9.008], [2.146, 6.286, -8.9], [0.0, 6.372, -7.501], [0.0, 2.124, -7.501], [0.0, 0.0, -6.048], [0.0, 4.248, -6.048], [2.124, 4.248, -4.501], [-2.124, 4.248, -4.501], [2.124, 2.124, -2.952], [2.124, 6.372, -2.952], [0.0, 6.372, -1.5], [0.0, 2.124, -1.5], [0.0, 0.0, -0.047], [0.0, 4.248, -0.047], [2.124, 4.248, 1.5], [-2.124, 4.248, 1.5], [2.124, 2.124, 3.048], [2.124, 6.372, 3.048], [0.0, 6.372, 4.501], [0.0, 2.124, 4.501], [0.0, 0.0, 5.954], [0.0, 4.248, 5.954], [2.124, 4.248, 7.501], [-2.124, 4.248, 7.501], [2.084, 2.123, 9.059], [2.09, 6.373, 9.04], [-0.012, 6.163, 10.514], [-0.045, 2.322, 10.524], [-0.081, 4.241, 11.525], [4.143, 4.213, 11.723], [0.231, 2.205, 12.788], [0.208, 6.205, 12.845], [1.391, 4.242, 13.3], [-1.937, 5.855, 13.55], [3.478, 3.876, 14.222], [-0.752, 3.999, 14.278], [-2.884, 2.918, 14.641], [-0.427, 1.789, 15.037], [1.646, 4.992, 15.6], [-2.658, 4.974, 15.728], [2.62, 2.906, 16.207], [-0.459, 4.69, 16.528], [0.571, 6.854, 17.007], [0.511, 2.609, 17.114], [2.6, 5.828, 17.65], [-3.395, 4.692, 17.991], [2.966, 3.654, 18.508], [-1.318, 3.706, 18.541], [-0.27, 5.86, 19.098], [0.85, 3.335, 19.404], [1.892, 5.481, 19.962], [-2.391, 5.522, 20.018], [3.938, 4.476, 20.582], [-2.02, 3.352, 20.844], [0.063, 6.55, 21.41], [0.039, 2.362, 21.442], [1.075, 4.503, 22.024], [2.191, 1.939, 22.352]]}, "structure_relaxed_in_r2scan": {"lattice_angstrom": [[4.247, 4.248, 0.0], [-4.247, 4.248, 0.0], [0.044, -0.789, 40.239]], "species": ["Ni", "Ni", "Ge", "Ge", "Ni", "Ni", "Ge", "Ge", "Ni", "Ni", "P", "P", "Ni", "Ni", "In", "In", "As", "As", "In", "In", "P", "P", "In", "In", "As", "As", "In", "In", "P", "P", "In", "In", "As", "As", "In", "In", "P", "P", "In", "In", "As", "As", "In", "In", "P", "P", "Ni", "In", "Ni", "Ni", "Ge", "Ge", "Ni", "Ni", "Ge", "Ge", "Ni", "Ni", "Ge", "Ge", "Ni", "Ni", "Ge", "Ge", "Ni", "Ni", "Ge", "Ge", "Ni", "Ni", "Ge", "Ge", "Ni", "Ni", "Ge", "Ge"], "cartesian_positions_angstrom": [[3.147, 4.933, -17.372], [-1.075, 5.007, -17.304], [-3.254, 3.974, -16.789], [-0.658, 2.798, -16.495], [1.405, 6.073, -15.898], [1.376, 1.759, -15.71], [2.396, 4.056, -15.204], [-0.643, 5.601, -14.984], [0.424, 7.953, -14.45], [0.161, 3.473, -14.362], [-1.915, 2.69, -14.016], [0.674, 1.431, -13.56], [2.5, 2.553, -13.366], [2.854, 5.087, -13.015], [-0.21, 4.728, -12.145], [0.181, 7.635, -11.784], [2.053, 4.385, -10.699], [-2.074, 4.196, -10.371], [2.081, 2.215, -9.03], [2.153, 6.313, -8.9], [0.0, 6.372, -7.501], [0.0, 2.124, -7.501], [0.0, 0.0, -6.048], [0.0, 4.248, -6.048], [2.124, 4.248, -4.501], [-2.124, 4.248, -4.501], [2.124, 2.124, -2.952], [2.124, 6.372, -2.952], [0.0, 6.372, -1.5], [0.0, 2.124, -1.5], [0.0, 0.0, -0.047], [0.0, 4.248, -0.047], [2.124, 4.248, 1.5], [-2.124, 4.248, 1.5], [2.124, 2.124, 3.048], [2.124, 6.372, 3.048], [0.0, 6.372, 4.501], [0.0, 2.124, 4.501], [0.0, 0.0, 5.954], [0.0, 4.248, 5.954], [2.124, 4.248, 7.501], [-2.124, 4.248, 7.501], [2.09, 2.122, 9.061], [2.095, 6.369, 9.048], [-0.009, 6.14, 10.517], [-0.031, 2.336, 10.52], [-0.116, 4.232, 11.536], [4.154, 4.192, 11.705], [0.241, 2.172, 12.775], [0.226, 6.177, 12.852], [1.436, 4.218, 13.261], [-1.918, 5.846, 13.561], [3.516, 3.881, 14.208], [-0.708, 3.996, 14.285], [-2.842, 2.906, 14.612], [-0.403, 1.778, 15.034], [1.63, 4.976, 15.581], [-2.642, 4.93, 15.765], [2.649, 2.895, 16.169], [-0.448, 4.698, 16.534], [0.592, 6.88, 17.016], [0.554, 2.632, 17.107], [2.608, 5.813, 17.618], [-3.425, 4.726, 18.016], [2.912, 3.647, 18.493], [-1.365, 3.687, 18.517], [-0.273, 5.872, 19.085], [0.804, 3.369, 19.415], [1.885, 5.566, 19.953], [-2.384, 5.565, 20.029], [3.914, 4.492, 20.558], [-2.043, 3.412, 20.876], [-0.001, 6.578, 21.421], [-0.001, 2.367, 21.443], [1.067, 4.543, 21.989], [2.138, 1.993, 22.396]]}}, {"contact_face": "(100)", "contact_strains_percent": [4.5, 3.5], "area_angstrom2": 108.3, "formula": "As32Ge50In54Ni60P31", "electron_barrier_eV": -0.11, "hole_barrier_eV": 0.86, "interface_energy_J_per_m2": 1.04, "k_mesh": [4, 2, 1], "largest_force_eV_per_angstrom": 0.093, "relaxation_settled": true, "thickest_mixed_layer_angstrom": 0.0, "contact_atoms": 110, "contact_atoms_over_3.6_angstrom_from_the_semiconductors": 71, "structure_from_the_learned_potential": {"lattice_angstrom": [[4.247, 4.248, 0.0], [-12.742, 12.744, 0.0], [2.134, 2.033, 42.439]], "species": ["Ni", "Ni", "Ni", "Ni", "Ni", "Ni", "Ni", "Ni", "Ni", "Ni", "Ge", "Ge", "Ge", "Ge", "Ge", "Ge", "Ge", "Ge", "Ge", "Ge", "Ni", "Ni", "Ni", "Ni", "Ni", "Ni", "Ni", "Ni", "Ni", "Ni", "P", "P", "P", "P", "P", "P", "P", "In", "In", "In", "In", "In", "In", "As", "As", "As", "As", "As", "As", "In", "In", "In", "In", "In", "In", "P", "P", "P", "P", "P", "P", "In", "In", "In", "In", "In", "In", "As", "As", "As", "As", "As", "As", "In", "In", "In", "In", "In", "In", "P", "P", "P", "P", "P", "P", "In", "In", "In", "In", "In", "In", "As", "As", "As", "As", "As", "As", "In", "In", "In", "In", "In", "In", "P", "P", "P", "P", "P", "P", "In", "In", "In", "In", "In", "In", "As", "As", "As", "As", "As", "As", "In", "In", "In", "In", "In", "In", "P", "P", "P", "P", "P", "P", "In", "In", "In", "In", "In", "In", "As", "As", "As", "As", "As", "As", "As", "As", "Ni", "Ni", "Ni", "Ni", "Ni", "Ni", "Ni", "Ni", "Ni", "Ni", "Ge", "Ge", "Ge", "Ge", "Ge", "Ge", "Ge", "Ge", "Ge", "Ge", "Ni", "Ni", "Ni", "Ni", "Ni", "Ni", "Ni", "Ni", "Ni", "Ni", "Ge", "Ge", "Ge", "Ge", "Ge", "Ge", "Ge", "Ge", "Ge", "Ge", "Ni", "Ni", "Ni", "Ni", "Ni", "Ni", "Ni", "Ni", "Ni", "Ni", "Ge", "Ge", "Ge", "Ge", "Ge", "Ge", "Ge", "Ge", "Ge", "Ge", "Ni", "Ni", "Ni", "Ni", "Ni", "Ni", "Ni", "Ni", "Ni", "Ni", "Ge", "Ge", "Ge", "Ge", "Ge", "Ge", "Ge", "Ge", "Ge", "Ge"], "cartesian_positions_angstrom": [[-0.977, 5.547, -17.32], [-6.005, 10.747, -17.332], [-8.502, 13.33, -17.305], [1.741, 3.169, -17.303], [-3.332, 8.149, -17.244], [-9.64, 9.649, -17.261], [2.351, 6.131, -17.263], [-2.791, 11.236, -17.236], [-8.013, 16.445, -17.228], [-0.344, 8.807, -17.193], [-5.527, 8.615, -16.336], [-10.649, 13.734, -16.328], [-0.359, 3.483, -16.117], [0.419, 6.867, -16.07], [-8.056, 11.257, -15.996], [-3.002, 6.106, -15.896], [-4.551, 12.013, -15.837], [-7.301, 14.688, -15.748], [-2.07, 9.37, -15.656], [2.942, 4.452, -15.666], [-6.008, 10.442, -14.857], [-9.514, 9.754, -14.82], [-1.032, 5.329, -14.8], [1.633, 2.69, -14.767], [-8.916, 13.223, -14.763], [-1.917, 2.358, -14.731], [-3.905, 8.171, -14.692], [-6.642, 7.243, -14.679], [-4.137, 4.454, -14.63], [-11.879, 12.612, -14.615], [-7.569, 9.22, -14.01], [-10.056, 11.563, -13.812], [-9.13, 15.25, -13.783], [-4.793, 6.388, -13.724], [-4.128, 10.323, -13.699], [-0.071, 1.912, -13.623], [0.399, 6.549, -13.616], [-0.012, 4.208, -12.331], [-8.544, 13.005, -12.162], [-4.16, 8.332, -11.984], [-4.239, 4.335, -11.988], [-4.234, 12.354, -11.932], [4.263, 4.266, -11.884], [-6.43, 12.744, -10.572], [-2.041, 4.284, -10.573], [2.013, 4.281, -10.549], [-6.321, 8.449, -10.466], [-10.557, 12.811, -10.444], [-2.079, 8.467, -10.443], [-6.39, 10.616, -8.959], [-10.609, 10.633, -8.957], [-2.107, 6.327, -8.928], [-2.116, 10.608, -8.906], [2.107, 2.203, -8.928], [2.116, 6.401, -8.985], [-4.247, 10.62, -7.501], [-8.495, 10.62, -7.501], [0.0, 6.372, -7.501], [-4.247, 6.372, -7.501], [-8.495, 14.868, -7.501], [0.0, 2.124, -7.501], [-4.247, 12.744, -6.048], [-8.495, 12.744, -6.048], [0.0, 8.496, -6.048], [-4.247, 8.496, -6.048], [0.0, 0.0, -6.048], [0.0, 4.248, -6.048], [-6.371, 12.744, -4.501], [-10.618, 12.744, -4.501], [-2.124, 8.496, -4.501], [-6.371, 8.496, -4.501], [2.124, 4.248, -4.501], [-2.124, 4.248, -4.501], [-6.371, 10.62, -2.952], [-10.618, 10.62, -2.952], [-2.124, 6.372, -2.952], [-2.124, 10.62, -2.952], [2.124, 2.124, -2.952], [2.124, 6.372, -2.952], [-4.247, 10.62, -1.5], [-8.495, 10.62, -1.5], [0.0, 6.372, -1.5], [-4.247, 6.372, -1.5], [-8.495, 14.868, -1.5], [0.0, 2.124, -1.5], [-4.247, 12.744, -0.047], [-8.495, 12.744, -0.047], [0.0, 8.496, -0.047], [-4.247, 8.496, -0.047], [0.0, 0.0, -0.047], [0.0, 4.248, -0.047], [-6.371, 12.744, 1.5], [-10.618, 12.744, 1.5], [-2.124, 8.496, 1.5], [-6.371, 8.496, 1.5], [2.124, 4.248, 1.5], [-2.124, 4.248, 1.5], [-6.371, 10.62, 3.048], [-10.618, 10.62, 3.048], [-2.124, 6.372, 3.048], [-2.124, 10.62, 3.048], [2.124, 2.124, 3.048], [2.124, 6.372, 3.048], [-4.247, 10.62, 4.501], [-8.495, 10.62, 4.501], [0.0, 6.372, 4.501], [-4.247, 6.372, 4.501], [-8.495, 14.868, 4.501], [0.0, 2.124, 4.501], [-4.247, 12.744, 5.954], [-8.495, 12.744, 5.954], [0.0, 8.496, 5.954], [-4.247, 8.496, 5.954], [0.0, 0.0, 5.954], [0.0, 4.248, 5.954], [-6.371, 12.744, 7.501], [-10.618, 12.744, 7.501], [-2.124, 8.496, 7.501], [-6.371, 8.496, 7.501], [2.124, 4.248, 7.501], [-2.124, 4.248, 7.501], [-6.381, 10.619, 9.031], [-10.655, 10.612, 9.034], [-2.078, 6.364, 9.076], [-2.071, 10.619, 9.049], [2.044, 2.123, 9.016], [2.12, 6.391, 9.022], [-8.585, 14.883, 10.454], [-4.235, 10.595, 10.47], [-8.515, 10.566, 10.489], [-4.199, 6.346, 10.529], [0.087, 6.348, 10.55], [-0.051, 2.159, 10.54], [-8.882, 12.727, 11.848], [3.904, 4.261, 11.907], [-4.112, 8.51, 11.979], [-4.219, 4.22, 12.024], [0.181, 4.242, 12.052], [-4.186, 12.65, 12.038], [-2.0, 4.831, 13.466], [-6.19, 7.784, 13.52], [-11.072, 12.737, 13.622], [-2.035, 8.442, 13.684], [2.135, 3.66, 13.954], [-8.869, 10.294, 14.065], [-5.373, 11.166, 14.157], [-8.042, 13.606, 14.217], [-0.086, 4.173, 14.94], [-0.334, 0.775, 14.959], [-5.648, 6.094, 15.016], [-10.174, 14.289, 15.069], [-10.838, 10.951, 15.077], [-2.195, 6.482, 15.086], [-7.893, 8.42, 15.164], [-5.165, 9.029, 15.174], [-2.825, 3.6, 15.171], [-7.377, 11.603, 15.243], [1.717, 5.629, 15.852], [-0.754, 8.187, 16.052], [-3.454, 10.537, 16.131], [-5.816, 13.16, 16.168], [-8.55, 15.776, 16.238], [-4.147, 7.219, 16.432], [-9.361, 12.369, 16.46], [0.717, 2.273, 16.414], [-6.775, 9.784, 16.729], [-1.608, 4.795, 16.687], [3.383, 4.918, 17.506], [-1.552, 9.876, 17.559], [0.555, 4.37, 17.547], [-6.634, 14.997, 17.574], [1.024, 7.39, 17.582], [-2.092, 6.943, 17.61], [-4.076, 12.413, 17.662], [-9.907, 14.474, 17.599], [-4.609, 9.291, 17.687], [-7.226, 11.931, 17.711], [-8.796, 10.319, 18.708], [-11.428, 12.89, 18.587], [-1.112, 2.751, 18.625], [-3.682, 5.28, 18.634], [-6.207, 7.742, 18.682], [-5.392, 11.147, 19.124], [-8.013, 13.762, 19.046], [2.237, 3.578, 19.069], [-0.272, 6.126, 19.072], [-2.81, 8.643, 19.147], [-8.035, 8.51, 20.135], [-10.644, 11.105, 20.068], [-0.408, 0.915, 20.065], [-2.934, 3.48, 20.092], [-5.474, 5.973, 20.121], [-7.508, 11.647, 20.184], [-10.12, 14.182, 20.111], [0.115, 4.007, 20.146], [-2.393, 6.499, 20.165], [-4.952, 9.04, 20.199], [-5.923, 13.236, 21.184], [-8.5, 15.775, 21.126], [1.714, 5.581, 21.153], [-0.82, 8.098, 21.185], [-3.363, 10.65, 21.206], [-6.766, 9.824, 21.62], [-9.352, 12.384, 21.578], [0.863, 2.188, 21.593], [-1.676, 4.711, 21.632], [-4.205, 7.246, 21.64], [-4.105, 12.483, 22.634], [-6.698, 15.047, 22.605], [3.535, 4.844, 22.589], [0.979, 7.362, 22.629], [-1.556, 9.912, 22.642], [-7.24, 11.95, 22.681], [-9.733, 14.508, 22.657], [0.439, 4.301, 22.675], [-2.092, 6.817, 22.707], [-4.648, 9.375, 22.708], [-8.816, 10.369, 23.692], [-11.332, 12.932, 23.667], [-1.164, 2.708, 23.704], [-3.68, 5.233, 23.718], [-6.236, 7.77, 23.732], [-5.423, 11.179, 24.124], [-7.961, 13.771, 24.141], [2.29, 3.587, 24.094], [-0.334, 6.044, 24.136], [-2.808, 8.64, 24.14]]}, "structure_relaxed_in_r2scan": {"lattice_angstrom": [[4.247, 4.248, 0.0], [-12.742, 12.744, 0.0], [2.15, 2.043, 42.428]], "species": ["Ni", "Ni", "Ni", "Ni", "Ni", "Ni", "Ni", "Ni", "Ni", "Ni", "Ge", "Ge", "Ge", "Ge", "Ge", "Ge", "Ge", "Ge", "Ge", "Ge", "Ni", "Ni", "Ni", "Ni", "Ni", "Ni", "Ni", "Ni", "Ni", "Ni", "P", "P", "P", "P", "P", "P", "P", "In", "In", "In", "In", "In", "In", "As", "As", "As", "As", "As", "As", "In", "In", "In", "In", "In", "In", "P", "P", "P", "P", "P", "P", "In", "In", "In", "In", "In", "In", "As", "As", "As", "As", "As", "As", "In", "In", "In", "In", "In", "In", "P", "P", "P", "P", "P", "P", "In", "In", "In", "In", "In", "In", "As", "As", "As", "As", "As", "As", "In", "In", "In", "In", "In", "In", "P", "P", "P", "P", "P", "P", "In", "In", "In", "In", "In", "In", "As", "As", "As", "As", "As", "As", "In", "In", "In", "In", "In", "In", "P", "P", "P", "P", "P", "P", "In", "In", "In", "In", "In", "In", "As", "As", "As", "As", "As", "As", "As", "As", "Ni", "Ni", "Ni", "Ni", "Ni", "Ni", "Ni", "Ni", "Ni", "Ni", "Ge", "Ge", "Ge", "Ge", "Ge", "Ge", "Ge", "Ge", "Ge", "Ge", "Ni", "Ni", "Ni", "Ni", "Ni", "Ni", "Ni", "Ni", "Ni", "Ni", "Ge", "Ge", "Ge", "Ge", "Ge", "Ge", "Ge", "Ge", "Ge", "Ge", "Ni", "Ni", "Ni", "Ni", "Ni", "Ni", "Ni", "Ni", "Ni", "Ni", "Ge", "Ge", "Ge", "Ge", "Ge", "Ge", "Ge", "Ge", "Ge", "Ge", "Ni", "Ni", "Ni", "Ni", "Ni", "Ni", "Ni", "Ni", "Ni", "Ni", "Ge", "Ge", "Ge", "Ge", "Ge", "Ge", "Ge", "Ge", "Ge", "Ge"], "cartesian_positions_angstrom": [[-1.016, 5.557, -17.289], [-6.067, 10.792, -17.329], [-8.459, 13.286, -17.315], [1.733, 3.163, -17.287], [-3.34, 8.11, -17.245], [-9.702, 9.594, -17.288], [2.317, 6.12, -17.263], [-2.821, 11.27, -17.264], [-8.009, 16.418, -17.234], [-0.331, 8.776, -17.221], [-5.524, 8.616, -16.401], [-10.638, 13.724, -16.392], [-0.379, 3.471, -16.151], [0.404, 6.869, -16.042], [-8.065, 11.252, -15.996], [-3.014, 6.102, -15.915], [-4.579, 12.007, -15.835], [-7.309, 14.652, -15.735], [-2.065, 9.394, -15.7], [2.959, 4.435, -15.661], [-5.975, 10.351, -14.854], [-9.491, 9.772, -14.846], [-1.048, 5.304, -14.756], [1.656, 2.633, -14.752], [-9.006, 13.228, -14.742], [-1.906, 2.321, -14.722], [-3.942, 8.245, -14.685], [-6.636, 7.278, -14.7], [-4.168, 4.494, -14.613], [-11.834, 12.631, -14.623], [-7.585, 9.24, -13.957], [-10.068, 11.531, -13.765], [-9.093, 15.261, -13.793], [-4.792, 6.428, -13.73], [-4.103, 10.361, -13.714], [-0.066, 1.867, -13.649], [0.369, 6.587, -13.634], [-0.0, 4.204, -12.396], [-8.506, 12.991, -12.192], [-4.134, 8.307, -12.008], [-4.219, 4.359, -12.002], [-4.225, 12.322, -11.91], [4.274, 4.25, -11.87], [-6.426, 12.748, -10.559], [-2.022, 4.286, -10.59], [2.001, 4.281, -10.564], [-6.294, 8.458, -10.472], [-10.532, 12.806, -10.447], [-2.065, 8.478, -10.446], [-6.391, 10.619, -8.965], [-10.605, 10.634, -8.964], [-2.104, 6.331, -8.942], [-2.112, 10.62, -8.916], [2.104, 2.197, -8.944], [2.113, 6.402, -9.001], [-4.247, 10.62, -7.501], [-8.495, 10.62, -7.501], [0.0, 6.372, -7.501], [-4.247, 6.372, -7.501], [-8.495, 14.868, -7.501], [0.0, 2.124, -7.501], [-4.247, 12.744, -6.048], [-8.495, 12.744, -6.048], [0.0, 8.496, -6.048], [-4.247, 8.496, -6.048], [0.0, 0.0, -6.048], [0.0, 4.248, -6.048], [-6.371, 12.744, -4.501], [-10.618, 12.744, -4.501], [-2.124, 8.496, -4.501], [-6.371, 8.496, -4.501], [2.124, 4.248, -4.501], [-2.124, 4.248, -4.501], [-6.371, 10.62, -2.952], [-10.618, 10.62, -2.952], [-2.124, 6.372, -2.952], [-2.124, 10.62, -2.952], [2.124, 2.124, -2.952], [2.124, 6.372, -2.952], [-4.247, 10.62, -1.5], [-8.495, 10.62, -1.5], [0.0, 6.372, -1.5], [-4.247, 6.372, -1.5], [-8.495, 14.868, -1.5], [0.0, 2.124, -1.5], [-4.247, 12.744, -0.047], [-8.495, 12.744, -0.047], [0.0, 8.496, -0.047], [-4.247, 8.496, -0.047], [0.0, 0.0, -0.047], [0.0, 4.248, -0.047], [-6.371, 12.744, 1.5], [-10.618, 12.744, 1.5], [-2.124, 8.496, 1.5], [-6.371, 8.496, 1.5], [2.124, 4.248, 1.5], [-2.124, 4.248, 1.5], [-6.371, 10.62, 3.048], [-10.618, 10.62, 3.048], [-2.124, 6.372, 3.048], [-2.124, 10.62, 3.048], [2.124, 2.124, 3.048], [2.124, 6.372, 3.048], [-4.247, 10.62, 4.501], [-8.495, 10.62, 4.501], [0.0, 6.372, 4.501], [-4.247, 6.372, 4.501], [-8.495, 14.868, 4.501], [0.0, 2.124, 4.501], [-4.247, 12.744, 5.954], [-8.495, 12.744, 5.954], [0.0, 8.496, 5.954], [-4.247, 8.496, 5.954], [0.0, 0.0, 5.954], [0.0, 4.248, 5.954], [-6.371, 12.744, 7.501], [-10.618, 12.744, 7.501], [-2.124, 8.496, 7.501], [-6.371, 8.496, 7.501], [2.124, 4.248, 7.501], [-2.124, 4.248, 7.501], [-6.366, 10.617, 9.038], [-10.651, 10.617, 9.046], [-2.082, 6.362, 9.093], [-2.069, 10.619, 9.07], [2.061, 2.126, 9.031], [2.126, 6.391, 9.028], [-8.581, 14.926, 10.477], [-4.232, 10.59, 10.49], [-8.502, 10.563, 10.482], [-4.197, 6.355, 10.553], [0.094, 6.352, 10.551], [-0.046, 2.17, 10.538], [-8.805, 12.736, 11.814], [3.889, 4.31, 11.954], [-4.115, 8.512, 12.026], [-4.192, 4.212, 12.05], [0.177, 4.25, 12.056], [-4.243, 12.65, 12.065], [-1.976, 4.845, 13.474], [-6.228, 7.774, 13.539], [-11.028, 12.769, 13.626], [-2.018, 8.425, 13.683], [2.116, 3.659, 13.951], [-8.888, 10.257, 14.083], [-5.416, 11.135, 14.164], [-8.026, 13.594, 14.183], [-0.06, 4.148, 14.952], [-0.29, 0.716, 14.935], [-5.662, 6.078, 15.015], [-10.141, 14.31, 15.063], [-10.848, 10.98, 15.079], [-2.238, 6.496, 15.084], [-7.934, 8.381, 15.184], [-5.142, 8.995, 15.167], [-2.811, 3.622, 15.17], [-7.423, 11.622, 15.262], [1.745, 5.64, 15.828], [-0.746, 8.182, 16.062], [-3.442, 10.532, 16.161], [-5.833, 13.153, 16.194], [-8.522, 15.784, 16.307], [-4.16, 7.195, 16.477], [-9.36, 12.376, 16.524], [0.726, 2.255, 16.44], [-6.783, 9.774, 16.717], [-1.601, 4.811, 16.694], [3.395, 4.929, 17.498], [-1.55, 9.862, 17.576], [0.563, 4.388, 17.536], [-6.616, 14.992, 17.582], [1.023, 7.382, 17.572], [-2.074, 6.94, 17.618], [-4.088, 12.408, 17.678], [-9.915, 14.455, 17.587], [-4.635, 9.282, 17.681], [-7.257, 11.896, 17.73], [-8.806, 10.299, 18.751], [-11.445, 12.878, 18.599], [-1.117, 2.761, 18.611], [-3.676, 5.264, 18.625], [-6.22, 7.725, 18.681], [-5.411, 11.129, 19.126], [-8.015, 13.754, 19.064], [2.236, 3.579, 19.07], [-0.266, 6.131, 19.084], [-2.821, 8.633, 19.153], [-8.057, 8.464, 20.135], [-10.676, 11.091, 20.07], [-0.425, 0.931, 20.068], [-2.928, 3.47, 20.098], [-5.475, 5.958, 20.123], [-7.499, 11.663, 20.181], [-10.126, 14.192, 20.097], [0.115, 4.012, 20.131], [-2.389, 6.495, 20.151], [-4.942, 9.03, 20.193], [-5.922, 13.245, 21.175], [-8.522, 15.791, 21.108], [1.719, 5.584, 21.15], [-0.805, 8.099, 21.182], [-3.349, 10.627, 21.206], [-6.768, 9.816, 21.597], [-9.366, 12.389, 21.564], [0.86, 2.195, 21.592], [-1.67, 4.709, 21.633], [-4.196, 7.234, 21.633], [-4.1, 12.478, 22.612], [-6.716, 15.054, 22.585], [3.538, 4.841, 22.598], [0.984, 7.354, 22.629], [-1.544, 9.916, 22.641], [-7.25, 11.939, 22.645], [-9.74, 14.51, 22.645], [0.441, 4.301, 22.663], [-2.088, 6.813, 22.681], [-4.664, 9.352, 22.686], [-8.827, 10.358, 23.611], [-11.332, 12.918, 23.66], [-1.17, 2.701, 23.7], [-3.675, 5.227, 23.693], [-6.26, 7.761, 23.745], [-5.441, 11.188, 24.095], [-7.956, 13.754, 24.124], [2.286, 3.578, 24.098], [-0.326, 6.043, 24.131], [-2.819, 8.631, 24.129]]}}, {"contact_face": "(001)", "contact_strains_percent": [3.6, -4.9], "area_angstrom2": 108.3, "formula": "As30Ge61In55Ni72P30", "electron_barrier_eV": 0.02, "hole_barrier_eV": 0.73, "interface_energy_J_per_m2": 1.07, "rough_electron_barriers_at_the_semiconductors_upper_and_lower_faces_from_the_field_in_its_middle_eV": [0.1, -0.05], "k_mesh": [4, 2, 1], "largest_force_eV_per_angstrom": 0.045, "relaxation_settled": true, "thickest_mixed_layer_angstrom": 0.0, "contact_atoms": 133, "contact_atoms_over_3.6_angstrom_from_the_semiconductors": 85, "structure_from_the_learned_potential": {"lattice_angstrom": [[0.0, 8.496, 0.0], [-12.742, 0.0, 0.0], [-3.085, 1.539, 44.598]], "species": ["Ni", "Ni", "Ni", "Ni", "Ni", "Ni", "Ge", "Ge", "Ge", "Ge", "Ge", "Ge", "Ge", "Ge", "Ge", "Ge", "Ge", "Ge", "Ni", "Ni", "Ni", "Ni", "Ni", "Ni", "Ni", "Ni", "Ni", "Ni", "Ni", "Ni", "P", "P", "Ge", "P", "P", "P", "P", "In", "In", "In", "In", "In", "In", "As", "As", "As", "As", "As", "As", "In", "In", "In", "In", "In", "In", "P", "P", "P", "P", "P", "P", "In", "In", "In", "In", "In", "In", "As", "As", "As", "As", "As", "As", "In", "In", "In", "In", "In", "In", "P", "P", "P", "P", "P", "P", "In", "In", "In", "In", "In", "In", "As", "As", "As", "As", "As", "As", "In", "In", "In", "In", "In", "In", "P", "P", "P", "P", "P", "P", "In", "In", "In", "In", "In", "In", "As", "As", "As", "As", "As", "As", "In", "In", "In", "In", "In", "In", "P", "P", "P", "P", "P", "P", "In", "In", "In", "In", "In", "In", "In", "As", "As", "As", "As", "As", "As", "Ni", "Ni", "Ni", "Ni", "Ni", "Ni", "Ni", "Ni", "Ni", "Ni", "Ni", "Ni", "Ge", "Ge", "Ge", "Ge", "Ge", "Ge", "Ge", "Ge", "Ge", "Ge", "Ge", "Ge", "Ni", "Ni", "Ni", "Ni", "Ni", "Ni", "Ni", "Ni", "Ni", "Ni", "Ni", "Ni", "Ge", "Ge", "Ge", "Ge", "Ge", "Ge", "Ge", "Ge", "Ge", "Ge", "Ge", "Ge", "Ni", "Ni", "Ni", "Ni", "Ni", "Ni", "Ni", "Ni", "Ni", "Ni", "Ni", "Ni", "Ge", "Ge", "Ge", "Ge", "Ge", "Ge", "Ge", "Ge", "Ge", "Ge", "Ge", "Ge", "Ni", "Ni", "Ni", "Ni", "Ni", "Ni", "Ni", "Ni", "Ni", "Ni", "Ni", "Ni", "Ge", "Ge", "Ge", "Ge", "Ge", "Ge", "Ge", "Ge", "Ge", "Ge", "Ge", "Ge", "Ni", "Ni", "Ni", "Ni", "Ni", "Ni"], "cartesian_positions_angstrom": [[-0.136, 5.554, -17.657], [-8.572, 2.674, -17.639], [-2.154, 2.757, -17.655], [-4.498, 8.207, -17.58], [-6.393, 5.53, -17.532], [-10.731, 8.34, -17.476], [-4.34, 1.973, -17.155], [-0.273, 7.779, -16.85], [-6.761, 7.773, -16.839], [-8.627, 4.848, -16.757], [-10.764, 2.077, -16.721], [-2.286, 4.915, -16.665], [-11.787, 4.938, -15.739], [-5.142, 4.594, -15.779], [-3.184, 7.578, -15.755], [-9.513, 7.298, -15.653], [-0.894, 2.122, -15.675], [-7.596, 1.837, -15.64], [-5.367, 6.837, -15.258], [-5.112, 0.87, -15.26], [-3.371, 3.015, -15.249], [-11.777, 7.235, -14.935], [-7.411, 4.162, -14.756], [-1.049, 4.278, -14.714], [-9.843, 1.013, -14.69], [-9.786, 5.094, -14.73], [-1.226, 8.434, -14.715], [-7.544, 8.177, -14.639], [-11.5, 2.937, -14.5], [-3.212, 5.568, -14.49], [-3.09, 1.102, -14.189], [-12.012, 0.82, -13.984], [-5.568, 2.753, -13.972], [-9.296, 3.095, -13.92], [-1.001, 6.325, -13.8], [-7.017, 6.205, -13.727], [-4.82, 6.413, -13.152], [-12.609, 4.125, -12.351], [-8.607, 0.114, -12.35], [-4.121, 4.132, -12.082], [-4.296, 0.147, -12.006], [-0.117, 8.094, -11.891], [-8.302, 4.412, -11.918], [-1.955, 4.134, -10.6], [-10.59, 8.425, -10.551], [-10.604, 4.329, -10.569], [-6.524, 0.178, -10.577], [-6.21, 4.305, -10.385], [-2.215, 8.425, -10.4], [-10.612, 6.369, -8.915], [-10.619, 2.137, -9.017], [-6.371, 6.522, -8.979], [-6.383, 2.175, -8.899], [-2.134, 6.242, -8.952], [-2.115, 2.106, -8.929], [-8.495, 6.372, -7.501], [-8.495, 2.124, -7.501], [-4.247, 6.372, -7.501], [-4.247, 2.124, -7.501], [0.0, 6.372, -7.501], [0.0, 2.124, -7.501], [-8.495, 8.496, -6.048], [-8.495, 4.248, -6.048], [-4.247, 8.496, -6.048], [-4.247, 4.248, -6.048], [0.0, 0.0, -6.048], [0.0, 4.248, -6.048], [-10.618, 8.496, -4.501], [-10.618, 4.248, -4.501], [-6.371, 8.496, -4.501], [-6.371, 4.248, -4.501], [-2.124, 8.496, -4.501], [-2.124, 4.248, -4.501], [-10.618, 6.372, -2.952], [-10.618, 2.124, -2.952], [-6.371, 6.372, -2.952], [-6.371, 2.124, -2.952], [-2.124, 6.372, -2.952], [-2.124, 2.124, -2.952], [-8.495, 6.372, -1.5], [-8.495, 2.124, -1.5], [-4.247, 6.372, -1.5], [-4.247, 2.124, -1.5], [0.0, 6.372, -1.5], [0.0, 2.124, -1.5], [-8.495, 8.496, -0.047], [-8.495, 4.248, -0.047], [-4.247, 8.496, -0.047], [-4.247, 4.248, -0.047], [0.0, 0.0, -0.047], [0.0, 4.248, -0.047], [-10.618, 8.496, 1.5], [-10.618, 4.248, 1.5], [-6.371, 8.496, 1.5], [-6.371, 4.248, 1.5], [-2.124, 8.496, 1.5], [-2.124, 4.248, 1.5], [-10.618, 6.372, 3.048], [-10.618, 2.124, 3.048], [-6.371, 6.372, 3.048], [-6.371, 2.124, 3.048], [-2.124, 6.372, 3.048], [-2.124, 2.124, 3.048], [-8.495, 6.372, 4.501], [-8.495, 2.124, 4.501], [-4.247, 6.372, 4.501], [-4.247, 2.124, 4.501], [0.0, 6.372, 4.501], [0.0, 2.124, 4.501], [-8.495, 8.496, 5.954], [-8.495, 4.248, 5.954], [-4.247, 8.496, 5.954], [-4.247, 4.248, 5.954], [0.0, 0.0, 5.954], [0.0, 4.248, 5.954], [-10.618, 8.496, 7.501], [-10.618, 4.248, 7.501], [-6.371, 8.496, 7.501], [-6.371, 4.248, 7.501], [-2.124, 8.496, 7.501], [-2.124, 4.248, 7.501], [-10.611, 6.34, 8.993], [-10.589, 2.165, 9.112], [-6.399, 6.401, 8.983], [-6.39, 2.09, 9.091], [-2.117, 6.374, 9.058], [-2.123, 2.127, 9.064], [-8.497, 6.314, 10.384], [-4.302, 6.317, 10.429], [-12.694, 6.378, 10.459], [-8.481, 2.173, 10.629], [-4.2, 1.907, 10.636], [-0.077, 2.284, 10.735], [-4.966, 4.173, 11.747], [-9.006, 8.406, 11.785], [-11.932, 8.462, 11.787], [-7.917, 4.35, 12.001], [-4.407, 8.069, 12.273], [-12.689, 4.632, 12.353], [-2.082, 1.927, 12.604], [-3.141, 4.758, 13.734], [-9.906, 5.225, 13.752], [-1.185, 7.921, 13.772], [-7.409, 7.742, 13.822], [-11.377, 2.065, 13.857], [-5.626, 2.304, 13.949], [-1.078, 5.696, 14.58], [-5.238, 0.099, 14.62], [-7.597, 5.519, 14.625], [-11.74, 8.432, 14.682], [-9.422, 3.131, 14.702], [-3.31, 2.654, 14.776], [-3.342, 6.849, 14.828], [-11.854, 4.077, 14.862], [-9.5, 7.162, 15.05], [-0.966, 1.453, 15.066], [-5.152, 4.31, 15.108], [-7.489, 1.242, 15.108], [-9.758, 0.922, 15.726], [-3.186, 0.569, 15.778], [-5.549, 6.483, 15.743], [-11.776, 6.353, 15.744], [-7.375, 3.528, 15.777], [-1.317, 3.654, 15.785], [-2.009, 6.247, 16.748], [-10.542, 3.467, 16.796], [-8.323, 6.195, 16.831], [-6.136, 0.508, 16.849], [-12.545, 0.507, 16.863], [-4.06, 3.324, 16.923], [-8.478, 8.453, 17.525], [-4.242, 5.569, 17.555], [-12.751, 2.747, 17.562], [-10.56, 5.656, 17.645], [-6.343, 2.718, 17.683], [-2.049, 8.424, 17.688], [-2.061, 4.232, 18.041], [-8.476, 4.166, 18.014], [-4.198, 1.303, 18.087], [-12.728, 6.975, 18.019], [-10.572, 1.417, 18.01], [-6.346, 6.994, 18.036], [-12.526, 4.759, 18.802], [-6.186, 4.762, 18.804], [-1.932, 1.971, 18.823], [-10.431, 7.672, 18.805], [-8.315, 1.932, 18.82], [-4.038, 7.558, 18.805], [-3.361, 5.065, 19.809], [-9.706, 5.066, 19.824], [-5.461, 2.209, 19.862], [-1.197, 7.879, 19.854], [-11.865, 2.237, 19.806], [-7.629, 7.898, 19.784], [-1.063, 5.64, 20.562], [-7.431, 5.661, 20.56], [-3.185, 2.832, 20.587], [-11.686, 8.501, 20.591], [-9.579, 2.825, 20.567], [-5.321, 8.464, 20.544], [-11.677, 4.242, 21.056], [-5.311, 4.231, 21.057], [-1.069, 1.408, 21.073], [-9.561, 7.078, 21.06], [-7.458, 1.388, 21.065], [-3.18, 7.061, 21.071], [-1.221, 3.645, 21.807], [-7.607, 3.638, 21.79], [-3.363, 0.809, 21.795], [-11.856, 6.479, 21.808], [-9.749, 0.824, 21.8], [-5.474, 6.471, 21.776], [-1.883, 6.197, 22.822], [-8.294, 6.163, 22.802], [-4.049, 3.357, 22.824], [-12.553, 0.525, 22.828], [-10.426, 3.347, 22.831], [-6.159, 0.508, 22.795], [-4.171, 5.614, 23.52], [-10.576, 5.591, 23.565], [-6.348, 2.736, 23.564], [-2.093, 8.446, 23.578], [-12.72, 2.758, 23.588], [-8.468, 8.407, 23.519], [-2.074, 4.169, 24.033], [-8.444, 4.166, 24.046], [-4.218, 1.355, 24.034], [-12.688, 7.026, 24.069], [-10.612, 1.327, 24.05], [-6.324, 6.991, 24.002], [-12.572, 4.787, 24.814], [-6.13, 4.769, 24.734], [-1.948, 1.952, 24.864], [-10.405, 7.591, 24.824], [-8.329, 1.907, 24.77], [-4.091, 7.624, 24.773], [-3.301, 5.08, 25.777], [-9.698, 5.072, 25.816], [-5.477, 2.205, 25.844], [-1.242, 7.891, 25.82], [-11.874, 2.177, 25.838], [-7.594, 7.84, 25.735], [-1.036, 5.672, 26.682], [-7.383, 5.636, 26.541], [-3.154, 2.89, 26.676], [-11.733, 8.419, 26.597], [-9.564, 2.829, 26.555], [-5.348, 8.472, 26.63]]}, "structure_relaxed_in_r2scan": {"lattice_angstrom": [[0.0, 8.496, 0.0], [-12.742, 0.0, 0.0], [-3.032, 1.47, 44.547]], "species": ["Ni", "Ni", "Ni", "Ni", "Ni", "Ni", "Ge", "Ge", "Ge", "Ge", "Ge", "Ge", "Ge", "Ge", "Ge", "Ge", "Ge", "Ge", "Ni", "Ni", "Ni", "Ni", "Ni", "Ni", "Ni", "Ni", "Ni", "Ni", "Ni", "Ni", "P", "P", "Ge", "P", "P", "P", "P", "In", "In", "In", "In", "In", "In", "As", "As", "As", "As", "As", "As", "In", "In", "In", "In", "In", "In", "P", "P", "P", "P", "P", "P", "In", "In", "In", "In", "In", "In", "As", "As", "As", "As", "As", "As", "In", "In", "In", "In", "In", "In", "P", "P", "P", "P", "P", "P", "In", "In", "In", "In", "In", "In", "As", "As", "As", "As", "As", "As", "In", "In", "In", "In", "In", "In", "P", "P", "P", "P", "P", "P", "In", "In", "In", "In", "In", "In", "As", "As", "As", "As", "As", "As", "In", "In", "In", "In", "In", "In", "P", "P", "P", "P", "P", "P", "In", "In", "In", "In", "In", "In", "In", "As", "As", "As", "As", "As", "As", "Ni", "Ni", "Ni", "Ni", "Ni", "Ni", "Ni", "Ni", "Ni", "Ni", "Ni", "Ni", "Ge", "Ge", "Ge", "Ge", "Ge", "Ge", "Ge", "Ge", "Ge", "Ge", "Ge", "Ge", "Ni", "Ni", "Ni", "Ni", "Ni", "Ni", "Ni", "Ni", "Ni", "Ni", "Ni", "Ni", "Ge", "Ge", "Ge", "Ge", "Ge", "Ge", "Ge", "Ge", "Ge", "Ge", "Ge", "Ge", "Ni", "Ni", "Ni", "Ni", "Ni", "Ni", "Ni", "Ni", "Ni", "Ni", "Ni", "Ni", "Ge", "Ge", "Ge", "Ge", "Ge", "Ge", "Ge", "Ge", "Ge", "Ge", "Ge", "Ge", "Ni", "Ni", "Ni", "Ni", "Ni", "Ni", "Ni", "Ni", "Ni", "Ni", "Ni", "Ni", "Ge", "Ge", "Ge", "Ge", "Ge", "Ge", "Ge", "Ge", "Ge", "Ge", "Ge", "Ge", "Ni", "Ni", "Ni", "Ni", "Ni", "Ni"], "cartesian_positions_angstrom": [[-0.215, 5.58, -17.647], [-8.66, 2.707, -17.683], [-2.252, 2.8, -17.586], [-4.543, 8.266, -17.529], [-6.455, 5.614, -17.585], [-10.79, 8.414, -17.483], [-4.462, 2.051, -17.035], [-0.285, 7.8, -16.785], [-6.848, 7.865, -16.893], [-8.662, 4.882, -16.789], [-10.866, 2.172, -16.744], [-2.374, 4.952, -16.652], [-11.927, 5.057, -15.689], [-5.264, 4.627, -15.822], [-3.166, 7.603, -15.721], [-9.459, 7.388, -15.747], [-0.959, 2.184, -15.636], [-7.77, 1.916, -15.665], [-5.415, 6.947, -15.297], [-4.913, 0.862, -15.109], [-3.424, 3.03, -15.053], [-11.635, 7.397, -14.858], [-7.496, 4.263, -14.709], [-1.18, 4.37, -14.609], [-9.913, 1.061, -14.661], [-9.86, 5.201, -14.793], [-1.219, 8.448, -14.613], [-7.543, 8.265, -14.668], [-11.57, 2.997, -14.524], [-3.426, 5.532, -14.561], [-2.981, 1.159, -14.021], [-12.029, 0.918, -13.907], [-5.785, 2.709, -14.022], [-9.38, 3.183, -13.961], [-0.644, 6.395, -13.783], [-7.085, 6.275, -13.735], [-4.923, 6.439, -13.2], [-12.587, 4.008, -12.317], [-8.61, 0.163, -12.374], [-3.958, 4.034, -12.362], [-4.368, 0.142, -12.005], [-0.133, 8.127, -11.826], [-8.323, 4.403, -11.907], [-1.97, 4.129, -10.619], [-10.576, 8.429, -10.541], [-10.6, 4.308, -10.53], [-6.563, 0.161, -10.543], [-6.108, 4.287, -10.521], [-2.268, 8.416, -10.387], [-10.612, 6.367, -8.912], [-10.613, 2.124, -8.996], [-6.367, 6.45, -9.011], [-6.379, 2.215, -8.936], [-2.134, 6.23, -8.954], [-2.12, 2.105, -8.938], [-8.495, 6.372, -7.501], [-8.495, 2.124, -7.501], [-4.247, 6.372, -7.501], [-4.247, 2.124, -7.501], [0.0, 6.372, -7.501], [0.0, 2.124, -7.501], [-8.495, 8.496, -6.048], [-8.495, 4.248, -6.048], [-4.247, 8.496, -6.048], [-4.247, 4.248, -6.048], [0.0, 0.0, -6.048], [0.0, 4.248, -6.048], [-10.618, 8.496, -4.501], [-10.618, 4.248, -4.501], [-6.371, 8.496, -4.501], [-6.371, 4.248, -4.501], [-2.124, 8.496, -4.501], [-2.124, 4.248, -4.501], [-10.618, 6.372, -2.952], [-10.618, 2.124, -2.952], [-6.371, 6.372, -2.952], [-6.371, 2.124, -2.952], [-2.124, 6.372, -2.952], [-2.124, 2.124, -2.952], [-8.495, 6.372, -1.5], [-8.495, 2.124, -1.5], [-4.247, 6.372, -1.5], [-4.247, 2.124, -1.5], [0.0, 6.372, -1.5], [0.0, 2.124, -1.5], [-8.495, 8.496, -0.047], [-8.495, 4.248, -0.047], [-4.247, 8.496, -0.047], [-4.247, 4.248, -0.047], [0.0, 0.0, -0.047], [0.0, 4.248, -0.047], [-10.618, 8.496, 1.5], [-10.618, 4.248, 1.5], [-6.371, 8.496, 1.5], [-6.371, 4.248, 1.5], [-2.124, 8.496, 1.5], [-2.124, 4.248, 1.5], [-10.618, 6.372, 3.048], [-10.618, 2.124, 3.048], [-6.371, 6.372, 3.048], [-6.371, 2.124, 3.048], [-2.124, 6.372, 3.048], [-2.124, 2.124, 3.048], [-8.495, 6.372, 4.501], [-8.495, 2.124, 4.501], [-4.247, 6.372, 4.501], [-4.247, 2.124, 4.501], [0.0, 6.372, 4.501], [0.0, 2.124, 4.501], [-8.495, 8.496, 5.954], [-8.495, 4.248, 5.954], [-4.247, 8.496, 5.954], [-4.247, 4.248, 5.954], [0.0, 0.0, 5.954], [0.0, 4.248, 5.954], [-10.618, 8.496, 7.501], [-10.618, 4.248, 7.501], [-6.371, 8.496, 7.501], [-6.371, 4.248, 7.501], [-2.124, 8.496, 7.501], [-2.124, 4.248, 7.501], [-10.598, 6.335, 9.019], [-10.607, 2.171, 9.136], [-6.378, 6.399, 8.998], [-6.402, 2.101, 9.079], [-2.085, 6.377, 9.074], [-2.124, 2.123, 9.081], [-8.475, 6.333, 10.407], [-4.272, 6.336, 10.442], [-12.672, 6.385, 10.498], [-8.472, 2.227, 10.621], [-4.242, 1.918, 10.588], [-0.112, 2.286, 10.79], [-4.958, 4.17, 11.711], [-8.993, 8.461, 11.738], [-11.88, 8.438, 11.869], [-7.885, 4.38, 12.039], [-4.442, 8.124, 12.273], [-12.797, 4.635, 12.418], [-2.112, 1.827, 12.649], [-3.314, 4.809, 13.801], [-9.927, 5.193, 13.816], [-1.19, 7.876, 13.815], [-7.509, 7.78, 13.879], [-11.5, 2.13, 13.92], [-5.633, 2.248, 13.984], [-1.162, 5.618, 14.58], [-5.297, 0.009, 14.636], [-7.602, 5.533, 14.61], [-11.783, 8.461, 14.68], [-9.454, 3.044, 14.678], [-3.294, 2.69, 14.767], [-3.32, 6.901, 14.897], [-11.816, 4.118, 15.074], [-9.582, 7.068, 15.19], [-1.025, 1.429, 15.165], [-5.259, 4.149, 15.327], [-7.467, 1.243, 15.217], [-9.778, 0.866, 15.7], [-3.292, 0.615, 15.815], [-5.528, 6.403, 15.738], [-11.916, 6.409, 15.757], [-7.51, 3.554, 15.824], [-1.351, 3.64, 15.835], [-2.0, 6.215, 16.784], [-10.42, 3.382, 16.84], [-8.288, 6.13, 16.858], [-6.083, 0.446, 16.889], [-12.529, 0.486, 16.888], [-3.965, 3.257, 16.984], [-8.493, 8.41, 17.496], [-4.261, 5.526, 17.573], [-12.727, 2.759, 17.535], [-10.624, 5.618, 17.562], [-6.323, 2.702, 17.602], [-2.078, 8.415, 17.661], [-2.063, 4.219, 18.133], [-8.479, 4.16, 18.13], [-4.208, 1.28, 18.207], [-12.757, 6.993, 18.107], [-10.581, 1.377, 18.072], [-6.358, 6.96, 18.095], [-12.514, 4.745, 18.789], [-6.153, 4.699, 18.794], [-1.883, 1.932, 18.821], [-10.399, 7.602, 18.763], [-8.264, 1.878, 18.783], [-4.017, 7.506, 18.798], [-3.423, 5.033, 19.841], [-9.807, 5.053, 19.816], [-5.557, 2.181, 19.863], [-1.287, 7.869, 19.867], [-11.908, 2.219, 19.812], [-7.681, 7.851, 19.784], [-1.097, 5.604, 20.517], [-7.479, 5.575, 20.479], [-3.224, 2.766, 20.529], [-11.71, 8.447, 20.482], [-9.578, 2.786, 20.483], [-5.335, 8.414, 20.495], [-11.703, 4.201, 21.077], [-5.34, 4.168, 21.094], [-1.086, 1.369, 21.106], [-9.588, 7.027, 21.077], [-7.487, 1.314, 21.088], [-3.214, 7.013, 21.109], [-1.307, 3.628, 21.761], [-7.665, 3.595, 21.768], [-3.427, 0.786, 21.774], [-11.93, 6.474, 21.752], [-9.812, 0.802, 21.738], [-5.55, 6.432, 21.73], [-1.881, 6.17, 22.821], [-8.267, 6.128, 22.763], [-4.025, 3.327, 22.811], [-12.519, 0.498, 22.796], [-10.397, 3.325, 22.792], [-6.13, 0.474, 22.787], [-4.201, 5.607, 23.457], [-10.592, 5.599, 23.432], [-6.349, 2.732, 23.501], [-2.115, 8.44, 23.505], [-12.745, 2.754, 23.467], [-8.468, 8.415, 23.418], [-2.099, 4.161, 24.024], [-8.458, 4.156, 24.038], [-4.231, 1.35, 24.056], [-12.701, 7.02, 24.047], [-10.608, 1.33, 24.004], [-6.354, 6.955, 23.964], [-12.548, 4.762, 24.718], [-6.105, 4.734, 24.72], [-1.925, 1.932, 24.808], [-10.368, 7.575, 24.723], [-8.278, 1.874, 24.73], [-4.1, 7.6, 24.738], [-3.347, 5.044, 25.764], [-9.774, 5.072, 25.74], [-5.532, 2.196, 25.834], [-1.306, 7.889, 25.77], [-11.91, 2.156, 25.755], [-7.578, 7.83, 25.704], [-1.016, 5.666, 26.547], [-7.471, 5.575, 26.419], [-3.2, 2.829, 26.597], [-11.759, 8.364, 26.45], [-9.572, 2.808, 26.409], [-5.321, 8.47, 26.609]]}}, {"contact_face": "(001)", "contact_strains_percent": [3.8, -5.1], "area_angstrom2": 90.2, "formula": "As25Ge40In47Ni50P24", "electron_barrier_eV": -0.0, "hole_barrier_eV": 0.75, "interface_energy_J_per_m2": 1.06, "k_mesh": [4, 2, 1], "largest_force_eV_per_angstrom": 0.072, "relaxation_settled": true, "thickest_mixed_layer_angstrom": 0.0, "contact_atoms": 90, "contact_atoms_over_3.6_angstrom_from_the_semiconductors": 51, "structure_from_the_learned_potential": {"lattice_angstrom": [[4.247, 4.248, 0.0], [-12.742, 8.496, 0.0], [0.23, 0.266, 41.346]], "species": ["Ni", "Ni", "Ni", "Ni", "Ni", "Ge", "Ge", "Ge", "Ge", "Ge", "Ge", "Ge", "Ge", "Ge", "Ge", "Ni", "Ni", "Ni", "Ni", "Ni", "Ni", "Ni", "Ni", "Ni", "Ni", "P", "P", "P", "P", "In", "In", "In", "In", "In", "In", "As", "As", "As", "As", "As", "In", "In", "In", "In", "In", "P", "P", "P", "P", "P", "In", "In", "In", "In", "In", "As", "As", "As", "As", "As", "In", "In", "In", "In", "In", "P", "P", "P", "P", "P", "In", "In", "In", "In", "In", "As", "As", "As", "As", "As", "In", "In", "In", "In", "In", "P", "P", "P", "P", "P", "In", "In", "In", "In", "In", "As", "As", "As", "As", "As", "In", "In", "In", "In", "In", "P", "P", "P", "P", "P", "In", "In", "In", "In", "In", "As", "In", "As", "As", "As", "As", "Ni", "Ni", "Ni", "Ni", "Ni", "Ni", "Ni", "Ni", "Ni", "Ni", "Ge", "Ge", "Ge", "Ge", "Ge", "Ge", "Ge", "Ge", "Ge", "Ge", "Ni", "Ni", "Ni", "Ni", "Ni", "Ni", "Ni", "Ni", "Ni", "Ni", "Ge", "Ge", "Ge", "Ge", "Ge", "Ge", "Ge", "Ge", "Ge", "Ge", "Ni", "Ni", "Ni", "Ni", "Ni", "Ni", "Ni", "Ni", "Ni", "Ni", "Ge", "Ge", "Ge", "Ge", "Ge", "Ge", "Ge", "Ge", "Ge", "Ge", "Ni", "Ni", "Ni", "Ni", "Ni"], "cartesian_positions_angstrom": [[-0.332, 1.972, -17.348], [-6.124, 8.767, -17.274], [-3.514, 2.758, -17.254], [-9.579, 9.494, -17.271], [-2.707, 7.891, -17.1], [1.703, 2.807, -16.594], [-7.659, 10.577, -16.551], [-4.175, 9.859, -16.458], [-1.657, 3.909, -16.418], [-5.027, 4.743, -16.311], [0.653, 5.253, -15.693], [-0.608, 0.512, -15.604], [-10.021, 7.962, -15.488], [-2.938, 6.219, -15.379], [-6.335, 7.444, -15.362], [-4.13, 8.29, -14.694], [-1.983, 2.352, -14.727], [-8.165, 9.187, -14.712], [-11.271, 9.837, -14.668], [-1.482, 7.747, -14.447], [-7.897, 11.683, -14.416], [1.932, 3.694, -14.393], [-1.154, 4.931, -14.294], [-8.305, 6.7, -14.299], [-4.885, 5.92, -14.101], [-6.889, 5.226, -13.636], [-0.088, 2.738, -13.632], [0.248, 6.633, -13.554], [-9.469, 10.534, -13.471], [-6.114, 9.925, -13.316], [0.089, 0.346, -12.25], [-8.625, 8.198, -12.152], [-4.196, 7.537, -12.092], [-4.259, 4.492, -11.969], [0.05, 4.598, -11.826], [-6.372, 8.488, -10.678], [2.274, 4.321, -10.529], [-2.194, 8.415, -10.502], [-10.664, 8.476, -10.506], [-2.122, 4.278, -10.416], [-6.382, 10.575, -8.975], [-2.117, 6.386, -8.878], [-6.404, 6.357, -8.993], [2.14, 2.142, -8.986], [-2.114, 2.129, -8.918], [-8.495, 6.372, -7.501], [0.0, 6.372, -7.501], [-4.247, 6.372, -7.501], [-8.495, 10.62, -7.501], [0.0, 2.124, -7.501], [-8.495, 8.496, -6.048], [-4.247, 4.248, -6.048], [-4.247, 8.496, -6.048], [0.0, 0.0, -6.048], [0.0, 4.248, -6.048], [-10.618, 8.496, -4.501], [-6.371, 4.248, -4.501], [-6.371, 8.496, -4.501], [2.124, 4.248, -4.501], [-2.124, 4.248, -4.501], [-6.371, 10.62, -2.952], [-2.124, 6.372, -2.952], [-6.371, 6.372, -2.952], [2.124, 2.124, -2.952], [-2.124, 2.124, -2.952], [-8.495, 6.372, -1.5], [0.0, 6.372, -1.5], [-4.247, 6.372, -1.5], [-8.495, 10.62, -1.5], [0.0, 2.124, -1.5], [-8.495, 8.496, -0.047], [-4.247, 4.248, -0.047], [-4.247, 8.496, -0.047], [0.0, 0.0, -0.047], [0.0, 4.248, -0.047], [-10.618, 8.496, 1.5], [-6.371, 4.248, 1.5], [-6.371, 8.496, 1.5], [2.124, 4.248, 1.5], [-2.124, 4.248, 1.5], [-6.371, 10.62, 3.048], [-2.124, 6.372, 3.048], [-6.371, 6.372, 3.048], [2.124, 2.124, 3.048], [-2.124, 2.124, 3.048], [-8.495, 6.372, 4.501], [0.0, 6.372, 4.501], [-4.247, 6.372, 4.501], [-8.495, 10.62, 4.501], [0.0, 2.124, 4.501], [-8.495, 8.496, 5.954], [-4.247, 4.248, 5.954], [-4.247, 8.496, 5.954], [0.0, 0.0, 5.954], [0.0, 4.248, 5.954], [-10.618, 8.496, 7.501], [-6.371, 4.248, 7.501], [-6.371, 8.496, 7.501], [2.124, 4.248, 7.501], [-2.124, 4.248, 7.501], [-6.386, 10.624, 9.05], [-2.212, 6.37, 9.04], [-6.308, 6.353, 8.999], [2.168, 2.099, 9.088], [-2.041, 2.157, 9.049], [-0.02, 6.728, 10.312], [-8.455, 6.147, 10.394], [-4.317, 6.345, 10.575], [0.07, 2.181, 10.603], [-8.477, 10.556, 10.609], [0.117, 4.571, 11.507], [-8.158, 8.263, 11.694], [-4.19, 8.45, 12.067], [-4.578, 4.308, 12.228], [-9.162, 11.277, 13.059], [-1.996, 4.224, 13.044], [-0.103, 1.388, 13.167], [-6.415, 7.703, 13.796], [-9.768, 8.153, 13.841], [-2.758, 6.678, 13.897], [0.779, 5.539, 13.964], [-10.805, 10.106, 14.68], [-4.393, 8.494, 14.659], [-0.804, 7.61, 14.668], [-1.806, 2.672, 14.722], [-7.941, 9.377, 14.749], [-7.389, 11.937, 15.101], [-4.674, 5.97, 15.098], [2.367, 4.246, 15.123], [-8.131, 6.818, 15.175], [-1.209, 5.098, 15.18], [-5.909, 10.04, 15.744], [0.317, 3.168, 15.754], [-6.668, 4.903, 15.754], [-3.283, 4.158, 15.936], [-9.171, 10.829, 16.097], [-11.198, 9.173, 16.883], [-4.399, 7.503, 16.842], [-1.844, 1.594, 16.859], [-0.976, 6.674, 16.887], [-7.826, 8.312, 16.936], [-6.351, 6.414, 17.567], [0.441, 4.73, 17.574], [-9.76, 7.227, 17.616], [3.81, 3.972, 17.633], [-2.94, 5.631, 17.668], [-2.523, 8.142, 18.107], [-3.37, 3.064, 18.172], [-5.936, 8.975, 18.101], [-9.36, 9.813, 18.246], [0.02, 2.215, 18.138], [-8.21, 5.777, 18.863], [-4.836, 4.991, 18.895], [-7.385, 10.903, 18.877], [1.949, 3.287, 18.871], [-1.414, 4.144, 18.869], [-6.189, 7.437, 19.846], [-2.814, 6.619, 19.882], [-9.629, 8.209, 19.892], [-0.302, 0.655, 19.862], [0.537, 5.733, 19.845], [-7.681, 9.331, 20.581], [-4.22, 8.507, 20.63], [1.677, 1.687, 20.55], [-1.783, 2.589, 20.535], [-0.871, 7.698, 20.628], [-8.052, 6.781, 21.124], [-4.675, 5.989, 21.176], [-7.281, 11.887, 21.132], [2.079, 4.235, 21.105], [-1.3, 5.152, 21.164], [-6.616, 4.914, 21.962], [-3.247, 4.077, 21.891], [-5.8, 9.985, 21.828], [-9.219, 10.786, 21.836], [0.11, 3.166, 21.767], [-7.782, 8.319, 22.861], [-4.333, 7.538, 22.909], [-11.248, 9.205, 22.823], [-1.907, 1.553, 22.748], [-0.996, 6.715, 22.901], [-6.289, 6.492, 23.673], [-2.95, 5.609, 23.656], [-9.789, 7.284, 23.57], [3.784, 3.873, 23.523], [0.382, 4.722, 23.479]]}, "structure_relaxed_in_r2scan": {"lattice_angstrom": [[4.247, 4.248, 0.0], [-12.742, 8.496, 0.0], [0.241, 0.259, 41.326]], "species": ["Ni", "Ni", "Ni", "Ni", "Ni", "Ge", "Ge", "Ge", "Ge", "Ge", "Ge", "Ge", "Ge", "Ge", "Ge", "Ni", "Ni", "Ni", "Ni", "Ni", "Ni", "Ni", "Ni", "Ni", "Ni", "P", "P", "P", "P", "In", "In", "In", "In", "In", "In", "As", "As", "As", "As", "As", "In", "In", "In", "In", "In", "P", "P", "P", "P", "P", "In", "In", "In", "In", "In", "As", "As", "As", "As", "As", "In", "In", "In", "In", "In", "P", "P", "P", "P", "P", "In", "In", "In", "In", "In", "As", "As", "As", "As", "As", "In", "In", "In", "In", "In", "P", "P", "P", "P", "P", "In", "In", "In", "In", "In", "As", "As", "As", "As", "As", "In", "In", "In", "In", "In", "P", "P", "P", "P", "P", "In", "In", "In", "In", "In", "As", "In", "As", "As", "As", "As", "Ni", "Ni", "Ni", "Ni", "Ni", "Ni", "Ni", "Ni", "Ni", "Ni", "Ge", "Ge", "Ge", "Ge", "Ge", "Ge", "Ge", "Ge", "Ge", "Ge", "Ni", "Ni", "Ni", "Ni", "Ni", "Ni", "Ni", "Ni", "Ni", "Ni", "Ge", "Ge", "Ge", "Ge", "Ge", "Ge", "Ge", "Ge", "Ge", "Ge", "Ni", "Ni", "Ni", "Ni", "Ni", "Ni", "Ni", "Ni", "Ni", "Ni", "Ge", "Ge", "Ge", "Ge", "Ge", "Ge", "Ge", "Ge", "Ge", "Ge", "Ni", "Ni", "Ni", "Ni", "Ni"], "cartesian_positions_angstrom": [[-0.361, 1.971, -17.351], [-6.169, 8.772, -17.257], [-3.535, 2.762, -17.254], [-9.606, 9.495, -17.263], [-2.724, 7.896, -17.081], [1.672, 2.805, -16.594], [-7.701, 10.622, -16.56], [-4.199, 9.861, -16.458], [-1.681, 3.922, -16.428], [-5.038, 4.761, -16.343], [0.657, 5.27, -15.684], [-0.618, 0.512, -15.603], [-10.03, 7.933, -15.496], [-2.97, 6.199, -15.396], [-6.341, 7.441, -15.367], [-4.124, 8.287, -14.691], [-2.0, 2.395, -14.712], [-8.171, 9.189, -14.742], [-11.25, 9.827, -14.663], [-1.494, 7.744, -14.502], [-7.879, 11.688, -14.386], [1.911, 3.685, -14.4], [-1.169, 4.971, -14.297], [-8.311, 6.709, -14.298], [-4.907, 5.932, -14.102], [-6.891, 5.232, -13.637], [-0.097, 2.725, -13.634], [0.213, 6.618, -13.541], [-9.465, 10.535, -13.484], [-6.12, 9.899, -13.37], [0.16, 0.342, -12.258], [-8.61, 8.166, -12.164], [-4.184, 7.551, -12.128], [-4.267, 4.492, -12.003], [0.034, 4.578, -11.83], [-6.358, 8.5, -10.679], [2.294, 4.321, -10.562], [-2.197, 8.404, -10.504], [-10.628, 8.491, -10.479], [-2.147, 4.27, -10.42], [-6.382, 10.578, -8.975], [-2.116, 6.376, -8.885], [-6.402, 6.35, -9.0], [2.146, 2.162, -8.983], [-2.115, 2.115, -8.932], [-8.495, 6.372, -7.501], [0.0, 6.372, -7.501], [-4.247, 6.372, -7.501], [-8.495, 10.62, -7.501], [0.0, 2.124, -7.501], [-8.495, 8.496, -6.048], [-4.247, 4.248, -6.048], [-4.247, 8.496, -6.048], [0.0, 0.0, -6.048], [0.0, 4.248, -6.048], [-10.618, 8.496, -4.501], [-6.371, 4.248, -4.501], [-6.371, 8.496, -4.501], [2.124, 4.248, -4.501], [-2.124, 4.248, -4.501], [-6.371, 10.62, -2.952], [-2.124, 6.372, -2.952], [-6.371, 6.372, -2.952], [2.124, 2.124, -2.952], [-2.124, 2.124, -2.952], [-8.495, 6.372, -1.5], [0.0, 6.372, -1.5], [-4.247, 6.372, -1.5], [-8.495, 10.62, -1.5], [0.0, 2.124, -1.5], [-8.495, 8.496, -0.047], [-4.247, 4.248, -0.047], [-4.247, 8.496, -0.047], [0.0, 0.0, -0.047], [0.0, 4.248, -0.047], [-10.618, 8.496, 1.5], [-6.371, 4.248, 1.5], [-6.371, 8.496, 1.5], [2.124, 4.248, 1.5], [-2.124, 4.248, 1.5], [-6.371, 10.62, 3.048], [-2.124, 6.372, 3.048], [-6.371, 6.372, 3.048], [2.124, 2.124, 3.048], [-2.124, 2.124, 3.048], [-8.495, 6.372, 4.501], [0.0, 6.372, 4.501], [-4.247, 6.372, 4.501], [-8.495, 10.62, 4.501], [0.0, 2.124, 4.501], [-8.495, 8.496, 5.954], [-4.247, 4.248, 5.954], [-4.247, 8.496, 5.954], [0.0, 0.0, 5.954], [0.0, 4.248, 5.954], [-10.618, 8.496, 7.501], [-6.371, 4.248, 7.501], [-6.371, 8.496, 7.501], [2.124, 4.248, 7.501], [-2.124, 4.248, 7.501], [-6.386, 10.625, 9.065], [-2.202, 6.365, 9.062], [-6.3, 6.353, 9.014], [2.178, 2.097, 9.098], [-2.046, 2.158, 9.052], [-0.004, 6.732, 10.327], [-8.45, 6.16, 10.401], [-4.31, 6.33, 10.593], [0.077, 2.184, 10.586], [-8.469, 10.542, 10.618], [0.108, 4.565, 11.514], [-8.192, 8.264, 11.741], [-4.226, 8.454, 12.068], [-4.551, 4.306, 12.298], [-9.126, 11.254, 13.093], [-1.973, 4.206, 13.043], [-0.084, 1.402, 13.135], [-6.416, 7.697, 13.8], [-9.792, 8.128, 13.895], [-2.785, 6.748, 13.9], [0.838, 5.524, 13.987], [-10.838, 10.118, 14.699], [-4.408, 8.505, 14.676], [-0.836, 7.622, 14.688], [-1.752, 2.656, 14.721], [-7.933, 9.363, 14.744], [-7.408, 11.923, 15.171], [-4.679, 5.979, 15.104], [2.467, 4.255, 15.13], [-8.127, 6.831, 15.195], [-1.169, 5.093, 15.174], [-5.92, 10.035, 15.754], [0.358, 3.207, 15.767], [-6.678, 4.894, 15.757], [-3.277, 4.136, 15.92], [-9.179, 10.771, 16.127], [-11.215, 9.206, 16.908], [-4.433, 7.503, 16.854], [-1.853, 1.612, 16.866], [-1.002, 6.706, 16.892], [-7.847, 8.339, 16.948], [-6.39, 6.412, 17.566], [0.414, 4.745, 17.578], [-9.774, 7.216, 17.62], [3.804, 3.964, 17.609], [-2.938, 5.618, 17.65], [-2.567, 8.135, 18.157], [-3.389, 3.048, 18.196], [-5.962, 8.955, 18.159], [-9.375, 9.794, 18.304], [-0.012, 2.213, 18.198], [-8.233, 5.81, 18.867], [-4.851, 5.015, 18.857], [-7.401, 10.933, 18.867], [1.934, 3.315, 18.856], [-1.44, 4.182, 18.86], [-6.179, 7.387, 19.868], [-2.814, 6.577, 19.885], [-9.624, 8.164, 19.919], [-0.288, 0.612, 19.859], [0.535, 5.704, 19.866], [-7.676, 9.332, 20.528], [-4.207, 8.501, 20.598], [1.681, 1.692, 20.512], [-1.771, 2.585, 20.471], [-0.864, 7.703, 20.569], [-8.043, 6.778, 21.163], [-4.641, 5.982, 21.223], [-7.283, 11.887, 21.152], [2.094, 4.226, 21.12], [-1.309, 5.163, 21.198], [-6.601, 4.878, 21.928], [-3.239, 4.022, 21.857], [-5.802, 9.952, 21.803], [-9.218, 10.738, 21.813], [0.108, 3.144, 21.739], [-7.8, 8.351, 22.846], [-4.353, 7.569, 22.916], [-11.273, 9.219, 22.827], [-1.929, 1.594, 22.713], [-1.011, 6.749, 22.888], [-6.312, 6.472, 23.609], [-2.966, 5.6, 23.586], [-9.803, 7.268, 23.526], [3.728, 3.866, 23.452], [0.365, 4.716, 23.446]]}}], "notes_on_the_results": {"notes": ["in cells 2 and 3 the two interfaces together are rich in the semiconductor's anions, as the search could choose among a face's endings and add atoms; a real contact with fewer to draw on could have another barrier", "at electron barriers under 0.10 eV the Fermi level is inside r²SCAN's own conduction band, whose electrons may hold the barrier up", "the search could add or remove atoms at the chemical potentials given, as if from a reservoir, and the interface energy includes what that gained; had the two crystals been their only source, with pure elements left over or the alloy's proportions shifted, the same cells would give 1.37 J/m², or less if those elements reacted in turn", "along (001) this ordered alloy is a stack of pure planes, and the search tried only three of each face's four endings, so which parent compound's layer meets the contact, and a surplus of up to a plane, may come from that limit or from only a slight preference"]}, "run_times": ["structure search with the learned potential PET-MAD, 4 runs (76 to 248 atoms): 429 to 1,547 s each on 16 vCPUs (AMD EPYC).", "r²SCAN relaxation in our DFT code, 2 runs (76 to 186 atoms): 91 to 447 s each on 16 vCPUs (Intel Xeon).", "r²SCAN single point in our DFT code (76 atoms): 343 s on 16 vCPUs (Intel Xeon).", "r²SCAN relaxation in our DFT code, 2 runs (227 to 248 atoms): 521 to 1,256 s each on 60 vCPUs (AMD EPYC).", "r²SCAN single point in our DFT code, 3 runs (186 to 248 atoms): 165 to 379 s each on 60 vCPUs (AMD EPYC)."]}